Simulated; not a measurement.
{"material": "amorphous Si₅₀Ta₂₈Al₂₂ oxide", "family": "silicate, aluminate and oxynitride glasses", "design": {"Al": 22, "Mg": 0, "Sr": 0, "La": 0, "Y": 0, "Sc": 0, "Ta": 28, "Ti": 0, "nitrogen": 0}, "nominal_atomic_percent": {"Si": 16.5, "Ta": 9.24, "Al": 7.26, "O": 67.0}, "method": "A learned potential (a NEP fitted to r²SCAN) cooled 16 melts of about 400 atoms from 3672 K at 7 K/ps in LAMMPS. Anions were kept from pairing in the melts, and any percentage of N in the name is of the anions. The densities and neighbours are the potential's, at 300 K, over the 16 that stayed amorphous. The mean coordination counts the anions around a cation, which lie within 2.4 Å of Al, 2.1 Å of Si and 2.6 Å of Ta. The neighbours are counted in the same way. The rest are means over small cells, which the potential quenched faster. r²SCAN in the DFT code relaxed the atoms without spin, in a cell whose volume the potential had set, and HSE06 was run on the result. A gap lies between a cell's highest filled and lowest empty levels at Γ, so tail and defect states count. The formation energy is from the elements' crystals and O₂ and N₂ molecules, with no correction. The quench is many orders of magnitude faster than any real melt's, and the glass has no hydrogen or pores, so a deposited film may be denser or lighter. This composition may crystallise or unmix when it is really melted.", "check_against_measurements": {"summary": "This method's density was compared with 56 measurements on bulk silicate, aluminate and oxynitride glasses, of which 23 were new after the potential's last refit. It was 4% low on average and 11% low at worst, in the only glass with Ta, and a change between two glasses was off by 3.7% (root mean square). Only one glass had Ti, and every one with nitrogen also had Mg, Sr, Sc, Y or La. The number density is the same quantity over the known mean mass, so it has the same errors. No deposited film was compared, and nor was any gap, formation energy or coordination number.", "properties": {"density": {"bar": "met", "least_change_taken_as_resolved": "8%"}, "number density": {"bar": "met", "least_change_taken_as_resolved": "8%"}}}, "density_g_per_cm3": {"mean": 3.646, "standard_error": 0.017}, "atoms_per_nm3": {"mean": 64.487, "standard_error": 0.304}, "mean_coordination": {"mean": 4.322, "standard_error": 0.01}, "formation_energy_ev_per_atom": {"mean": -2.942, "standard_error": 0.004}, "r2scan_gap_ev": {"mean": 3.732, "standard_error": 0.103}, "hse06_gap_ev": {"mean": 4.891, "standard_error": 0.105}, "each_glass_density_g_per_cm3": [3.644, 3.639, 3.695, 3.691, 3.519, 3.743, 3.633, 3.572, 3.632, 3.787, 3.655, 3.684, 3.54, 3.62, 3.61, 3.67], "neighbours": {"Al": {"O": {"number": 4.112, "distance_angstrom": 1.781}}, "Si": {"O": {"number": 4.0, "distance_angstrom": 1.627}}, "Ta": {"O": {"number": 5.062, "distance_angstrom": 1.955}}}, "small_cells": {"asked": 6, "relaxed": 6, "with_hse06": 6, "whose_relaxation_ended_early": 0, "with_crystalline_order": 0}, "run_times": ["a learned potential's quench at 7 K/ps in LAMMPS, 4 melts to a run, 4 runs (400 atoms): 2,677 to 4,066 s each on 4 vCPUs (AMD EPYC, Intel Xeon).", "a learned potential's quench of 6 small cells in LAMMPS (82 atoms): 230 s on 4 vCPUs (AMD EPYC).", "r²SCAN relaxation, 6 runs (79 to 82 atoms): 29 to 65 s each on 16 vCPUs (AMD EPYC, Intel Xeon).", "r²SCAN single point, 6 runs (79 to 82 atoms): 7 to 15 s each on 16 vCPUs (AMD EPYC).", "HSE06 single point, 6 runs (79 to 82 atoms): 14 to 36 s each on 16 vCPUs (AMD EPYC, Intel Xeon)."]}